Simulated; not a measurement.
{"material": "amorphous Si₈₆Mg₁₄ oxide", "family": "silicate glasses and oxynitrides", "design": {"base": "Si", "second": "Mg", "second_percent": 14, "third": null, "third_percent": 0, "fourth": null, "fourth_percent": 0, "nitrogen": 0}, "nominal_atomic_percent": {"Mg": 4.9, "O": 65.03, "Si": 30.07}, "method": "One cell of this glass, which learned potentials quenched from the melt and DFT then relaxed. One cell's values scatter about the glass's. Springs kept the hot anions from pairing. So fast a quench leaves more disorder than a real glass has, and the composition may really crystallise or unmix. VASP then calculated the cells in r²SCAN+rVV10 at one k-point, without spin. A cell counts as relaxed if no force is over 0.15 eV/Å. A learned potential proposes how the ions follow a strain or a field, and directions in which it slides are pinned. That can leave one cell's modulus a fifth too high. The moduli are Voigt's averages, an upper bound. Neighbours are counted within 1.32 times the cation's usual distance to its three nearest anions, and their means are over the cations. The mean bond length averages each kind of bond's median. The formation energy is from the elements' crystals and molecules, whose runs had their own cutoff and k-meshes, with no correction. The electrons' responses are plain r²SCAN's. The spectrum is of independent electrons on a finer mesh, with the empty bands raised by HSE06's shift. Tauc's line is fitted where α is 30,000 to 200,000 per cm, and no gap is given where it ends well below the cells' lowest transitions. The index is at 633 nm, from ε∞ in a finite field, with that spectrum's dispersion.", "check_against_measurements": {"summary": "Against measurements on dense films and bulk glasses of oxides and oxynitrides, this method's mean error, and its root-mean-square error in a change, were: density 1% low and 5% (45 cases); Young's modulus 18% low and 21% (29 cases); index 1% high and 3% (34 cases); dielectric constant κ 3% low and 37% (76 cases); Tauc gap 13% low and 23% (31 cases, and 1 with no value). Over amorphous materials of all sorts, they were 1% high and 2% for 50 bond lengths, and 1% high and 13% for 53 coordination numbers. No formation energy or thermal conductivity was compared.", "properties": {"density": {"bar": "met", "least_change_taken_as_resolved": "12%"}, "Young's modulus": {"bar": "missed, with an error in a change of 21% (23% among films), against a bar of 11% and 64% for predicting no change", "least_change_taken_as_resolved": "26%"}, "refractive index": {"bar": "missed, with an error in a change of 4.1% among films, against a bar of 3.5% and 19% for predicting no change", "least_change_taken_as_resolved": "7%"}, "dielectric constant κ": {"bar": "missed, with an error in a change of 37% (45% among films), against a bar of 15% and 90% for predicting no change", "least_change_taken_as_resolved": "57%"}, "Tauc gap": {"bar": "missed, with an error in a change of 23%, against a bar of 9% and 39% for predicting no change", "least_change_taken_as_resolved": "26%"}, "mean bond length": {"bar": "missed, with an error in a change of 2.7% among films, against a bar of 2% and 22% for predicting no change", "least_change_taken_as_resolved": "4%"}, "mean coordination number": {"bar": "missed, with an error in a change of 13% (15% among films), against a bar of 10% and 69% for predicting no change", "least_change_taken_as_resolved": "17%"}}}, "atoms_in_the_cell": {"Mg": 5, "O": 65, "Si": 30}, "density_g_per_cm3": 2.274, "youngs_modulus_gpa": 68.56, "mean_coordination": 4.029, "mean_bond_length_angstrom": 1.669, "formation_energy_ev_per_atom": -2.937, "static_dielectric_constant": 4.525, "refractive_index": 1.481, "tauc_gap_ev": 6.914, "bulk_modulus_gpa": 41.334, "shear_modulus_gpa": 28.017, "electronic_dielectric_constant": 2.169, "hse06_gap_between_levels_at_gamma_ev": 5.335, "failures": [], "structure_from_the_learned_potential": {"cubic_cell_side_angstrom": 11.375, "positions_angstrom": {"Mg": [[7.953, 5.796, 8.806], [2.221, 1.12, 4.862], [8.767, 8.551, 7.492], [6.665, 3.609, 5.999], [5.041, 1.163, 4.44]], "O": [[5.419, 10.878, 3.679], [3.112, 8.331, 3.731], [5.288, 8.746, 2.155], [5.918, 5.337, 6.231], [9.532, 8.752, 0.348], [0.523, 8.583, 3.94], [1.844, 2.694, 1.737], [3.99, 1.327, 5.998], [10.823, 7.125, 5.922], [6.14, 1.83, 0.109], [3.712, 1.955, 8.62], [3.824, 0.914, 0.959], [8.106, 3.955, 9.339], [1.222, 5.444, 9.661], [7.691, 9.665, 2.903], [9.31, 2.5, 4.346], [2.774, 9.879, 10.156], [10.65, 7.273, 9.826], [10.738, 6.479, 0.927], [8.871, 4.979, 1.977], [1.997, 8.194, 6.001], [10.744, 1.948, 1.934], [2.048, 10.618, 4.708], [10.131, 6.726, 3.438], [4.001, 6.96, 1.485], [8.163, 0.084, 4.799], [8.176, 1.303, 2.487], [1.722, 5.543, 7.031], [9.57, 0.057, 0.609], [8.429, 1.262, 8.689], [1.55, 7.717, 8.443], [9.223, 10.405, 7.276], [10.734, 5.144, 7.868], [3.666, 10.833, 7.9], [4.997, 8.901, 8.919], [8.446, 6.312, 11.095], [1.756, 1.091, 7.011], [6.145, 10.826, 1.075], [10.043, 10.96, 3.104], [0.033, 4.5, 2.459], [4.846, 3.694, 10.244], [6.176, 2.696, 8.038], [4.998, 11.21, 10.178], [1.044, 3.172, 8.382], [10.293, 4.671, 5.364], [1.562, 7.731, 11.047], [9.663, 10.376, 9.718], [6.775, 6.57, 1.78], [0.541, 2.693, 4.189], [5.853, 6.326, 8.732], [6.744, 4.343, 0.541], [6.638, 2.28, 4.527], [3.885, 6.933, 7.173], [7.62, 8.073, 9.013], [3.478, 1.815, 3.468], [0.427, 10.089, 0.026], [4.439, 3.366, 1.457], [4.159, 4.434, 7.925], [8.336, 3.197, 6.806], [9.384, 8.949, 4.741], [10.912, 2.275, 6.456], [5.825, 7.706, 11.009], [8.714, 6.481, 7.096], [10.993, 0.807, 8.551], [2.683, 9.345, 1.339]], "Si": [[1.835, 9.307, 11.318], [0.462, 1.828, 7.675], [9.51, 0.048, 8.46], [3.362, 0.958, 7.398], [4.108, 10.193, 9.302], [9.651, 0.767, 2.03], [8.828, 10.247, 3.936], [4.771, 3.172, 8.721], [4.968, 5.754, 7.408], [5.244, 0.496, 0.245], [3.391, 2.188, 1.924], [6.099, 7.831, 9.393], [10.588, 7.858, 4.495], [5.544, 3.321, 0.261], [1.927, 9.065, 4.641], [8.013, 1.572, 4.111], [3.573, 8.366, 2.237], [10.544, 3.088, 5.153], [7.899, 2.777, 8.288], [5.553, 7.378, 1.154], [7.724, 5.496, 0.985], [0.894, 4.762, 8.213], [2.283, 7.094, 7.115], [0.473, 2.947, 2.543], [10.062, 5.797, 6.542], [9.814, 7.249, 11.225], [10.172, 10.172, 11.203], [10.323, 5.659, 2.257], [0.911, 7.029, 9.755], [6.201, 10.179, 2.545]]}}, "structure_relaxed_by_dft": {"cubic_cell_side_angstrom": 11.354, "positions_angstrom": {"Mg": [[7.95, 5.778, 8.801], [2.216, 1.141, 4.854], [8.768, 8.521, 7.52], [6.661, 3.62, 5.954], [5.032, 1.155, 4.439]], "O": [[5.403, 10.859, 3.661], [3.126, 8.333, 3.75], [5.281, 8.735, 2.141], [5.905, 5.338, 6.192], [9.494, 8.745, 0.356], [0.535, 8.559, 3.926], [1.849, 2.678, 1.721], [3.99, 1.336, 5.997], [10.805, 7.116, 5.922], [6.14, 1.836, 0.091], [3.695, 1.943, 8.614], [3.833, 0.907, 0.952], [8.086, 3.941, 9.332], [1.216, 5.433, 9.656], [7.68, 9.639, 2.896], [9.293, 2.507, 4.321], [2.771, 9.867, 10.152], [10.632, 7.283, 9.811], [10.719, 6.478, 0.929], [8.866, 4.952, 1.977], [1.983, 8.201, 6.005], [10.722, 1.96, 1.917], [2.034, 10.62, 4.705], [10.107, 6.71, 3.439], [3.989, 6.935, 1.515], [8.146, 0.097, 4.774], [8.149, 1.318, 2.461], [1.706, 5.541, 7.021], [9.543, 0.076, 0.577], [8.403, 1.251, 8.655], [1.561, 7.709, 8.444], [9.203, 10.371, 7.24], [10.698, 5.14, 7.868], [3.656, 10.797, 7.881], [4.979, 8.861, 8.919], [8.432, 6.297, 11.079], [1.75, 1.082, 7.0], [6.154, 10.807, 1.063], [10.023, 10.953, 3.074], [0.055, 4.502, 2.459], [4.821, 3.699, 10.221], [6.159, 2.69, 8.029], [5.005, 11.184, 10.145], [1.028, 3.164, 8.358], [10.302, 4.658, 5.36], [1.567, 7.715, 11.049], [9.633, 10.331, 9.679], [6.777, 6.557, 1.809], [0.547, 2.679, 4.178], [5.842, 6.296, 8.708], [6.722, 4.354, 0.53], [6.618, 2.29, 4.503], [3.879, 6.924, 7.15], [7.613, 8.032, 9.024], [3.477, 1.806, 3.463], [0.415, 10.073, 0.023], [4.442, 3.358, 1.462], [4.143, 4.42, 7.887], [8.315, 3.206, 6.789], [9.384, 8.945, 4.726], [10.881, 2.235, 6.435], [5.804, 7.641, 11.0], [8.686, 6.47, 7.082], [10.966, 0.793, 8.543], [2.675, 9.336, 1.357]], "Si": [[1.83, 9.295, 11.313], [0.454, 1.812, 7.662], [9.482, 0.036, 8.431], [3.354, 0.945, 7.388], [4.101, 10.164, 9.287], [9.626, 0.783, 2.001], [8.818, 10.234, 3.92], [4.75, 3.165, 8.702], [4.958, 5.743, 7.381], [5.253, 0.495, 0.231], [3.395, 2.178, 1.918], [6.083, 7.793, 9.389], [10.575, 7.845, 4.489], [5.534, 3.323, 0.253], [1.926, 9.064, 4.64], [7.993, 1.583, 4.085], [3.57, 8.354, 2.25], [10.528, 3.073, 5.141], [7.875, 2.77, 8.271], [5.542, 7.341, 1.176], [7.716, 5.485, 0.994], [0.881, 4.757, 8.207], [2.277, 7.092, 7.105], [0.481, 2.945, 2.528], [10.038, 5.786, 6.53], [9.789, 7.245, 11.208], [10.14, 10.155, 11.171], [10.313, 5.649, 2.256], [0.915, 7.022, 9.754], [6.193, 10.157, 2.533]]}}, "run_times": ["melt and quench on the learned potential PET-MAD-S 1.6, 6 runs (100 atoms): 2,757 to 3,868 s each on 4 vCPUs (Intel Xeon).", "r²SCAN+rVV10 relaxation in VASP, 6 runs (100 atoms): 273 to 364 s each on 16 vCPUs (AMD EPYC, Intel Xeon).", "r²SCAN response to a field in VASP, 4 runs (100 atoms): 958 to 1,609 s each on 16 vCPUs (AMD EPYC, Intel Xeon).", "r²SCAN response to a field in VASP (again, by damped steps, as the Born charges had missed their sum rule), 3 runs (100 atoms): 1,329 to 2,135 s each on 16 vCPUs (AMD EPYC).", "r²SCAN+rVV10 force constants in VASP, 4 runs (100 atoms): 451 to 747 s each on 16 vCPUs (AMD EPYC, Intel Xeon).", "r²SCAN+rVV10 elastic constants in VASP, 6 runs (100 atoms): 650 to 953 s each on 16 vCPUs (AMD EPYC, Intel Xeon).", "HSE06 levels in VASP, 4 runs (100 atoms): 122 to 197 s each on 16 vCPUs (AMD EPYC, Intel Xeon).", "r²SCAN optical spectrum in VASP, 4 runs (100 atoms): 423 to 802 s each on 16 vCPUs (AMD EPYC, Intel Xeon)."]}